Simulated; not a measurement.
{"guest": "O", "face": "CoSi(100)", "about": "O on the face and between the atoms under it. That bears on whether it gathers at the face of a growing film of CoSi, or is buried in it. The face was cut from the crystal with a = 4.42 Å, with Co and Si outermost. In r²SCAN+rVV10 a thinner clean slab has a lower magnetic state, which isn't used.", "coverage": "4 O atoms in the cell, or 5.1 on each nm². One goes under the face while the others stay on their sites.", "method": "Plane-wave PAW DFT in VASP 6.6.1, with its usual datasets at 450 eV. rev-vdW-DF2 made the structures, from the proposals of the learned potential PET-MAD. RPBE, BEEF-vdW and r²SCAN+rVV10 are single points on those, with all lengths scaled to each one's own lattice. The face is an ideal one, in a small cell with no other defect, and energies are electronic unless they say otherwise. The slab is Co40Si40, 9.7 Å thick with its lowest 24 atoms held, in a cell of 0.78 nm² by 23.3 Å. Its k-mesh is 3×3 for structures and 4×4 shifted for energies, which are extrapolated from a Gaussian smearing of 0.2 eV, and have a dipole correction. The slab's runs have no spin, and each state was tested for a magnet from one start in rev-vdW-DF2. Against rev-vdW-DF2's, lengths are +0.9% in RPBE, +0.3% in BEEF-vdW, -0.9% in r²SCAN+rVV10. A depth is measured from the surface that a ball of radius 4 Å traces as it rolls over the film's nuclei. An atom is on the face where that is negative, shallow down to 2.15 Å, and deep from there to 4.3 Å.", "search": "PET-MAD relaxed 64 layers on the lone atom's sites, and DFT 2 of them. The layer is the lowest whose atoms all stay apart and on the face. The atom that goes under is PET-MAD's most weakly bound, among those whose removal moves no other by over 0.9 Å, if there are any. PET-MAD relaxed 480 starts of that atom, on the face and under it, and found 138 minima that leave the other atoms on their sites. DFT relaxed the lowest few of each zone, and also started in up to three shallow holes where PET-MAD has no minimum. A zone's state is the lowest that ended there. Any structure in which whole planes of the film had slid was set aside, even if lower, since these values are for the unfaulted film. PET-MAD then tried 96 bands between near minima, and 48 pushes of the atom. A top is the highest saddle that DFT converged on the lowest route that was found between two states, and was followed down on both sides. A route may begin at any site on the face whose depth is less than −0.8 Å, since moves along the face are taken to be easier. A lower state or route may exist, and a hop this near the face needn't have the bulk's barrier. Last, as a test, each buried state with a film atom over 0.6 Å off its clean site was shaken at random, by about 0.08 Å an atom, and relaxed again. One such shake can miss an unstable state.", "known_errors": ["Our check against measurements, mostly quoted ones, had only lone atoms in pure metals, with no halogen and only two on a lattice site. It added the interstitials' zero-point energies. For the deepest H's energy against the enthalpy of solution in the bulk, in 14 cases (H), rev-vdW-DF2 was off by a mean 0.11 eV (24% of their mean size), and by 21% in the changes between them, which met our mark. The first figure is 42% in RPBE, 52% in BEEF-vdW and 23% in r²SCAN+rVV10. For the face's state against the deepest, beside the enthalpy of segregation, in 15 cases (C, S, Si and H), rev-vdW-DF2 was off by a mean 0.29 eV (23% of their mean size), and by 56% in the changes between them, which missed our mark. The first figure is 25% in RPBE, 25% in BEEF-vdW and 30% in r²SCAN+rVV10. Those on a lattice site were off by 0.70 eV (50%) and 0.75 eV (79%), against measurements that we had marked beforehand as weak.", "For the barriers against measured ones, most of which are of diffusion in the bulk and were set beside the inner hop's, in 15 cases (C, H, N and O), rev-vdW-DF2 was off by a mean 0.24 eV (18% of their mean size), and by 34% in the changes between them, which missed our mark. The first figure is 17% in RPBE, 19% in BEEF-vdW and 19% in r²SCAN+rVV10.", "In random samples, the differences between a case's states and tops moved by a mean 0.01 eV (1% of their mean size) and at most 0.10 eV, in 174 cases, with two more k-points each way in rev-vdW-DF2. Lone atoms' formation energies then moved by a mean 0.01 eV (1% of their mean size) and at most 0.14 eV, in 171 cases. The Bader charges' grid wasn't tested.", "Our DFT code, a second code with its own datasets, differed on the energies between states and tops by a mean 0.02 eV (1% of their mean size) and at most 0.14 eV, in 122 cases, and in r²SCAN+rVV10 by a mean 0.02 eV (1% of their mean size) and at most 0.15 eV, in 122 cases. It didn't repeat the formation energies.", "On lattice sites, a larger slab moved those differences in rev-vdW-DF2 by a mean 0.11 eV (13% of their mean size) and at most 0.53 eV, in 18 cases, and the formation energies by a mean 0.09 eV (5% of their mean size) and at most 0.59 eV, in 20 cases.", "Between the atoms, a larger slab moved those differences in rev-vdW-DF2 by a mean 0.08 eV (4% of their mean size) and at most 0.37 eV, in 9 cases, and the formation energies by a mean 0.05 eV (4% of their mean size) and at most 0.20 eV, in 9 cases.", "With three times the starts, on the same potential, 1 of 119 states and 1 of 15 tops were new or over 0.05 eV lower."], "states": {"on the face": {"mean_formation_energy_eV": {"from": "H2O less H2, in the gas", "rev-vdW-DF2": -0.34, "RPBE": 0.03, "BEEF-vdW": -0.2, "r²SCAN+rVV10": -0.35, "range": "0.38 eV, 165% of their mean size", "signs": "too near zero to tell"}, "in_rev-vdW-DF2": {"depth_Å": -1.33, "height_over_the_clean_face's_outermost_atoms_Å": 0.92, "nearest_neighbours_Å": {"Si": [1.65], "Co": [1.89]}, "nearest_other_guest_Å": 2.75, "bader_charge_e": -1.26, "largest_move_of_a_film_atom_Å": 0.39, "strain_energy_of_the_film_without_its_guests_on_the_structures_mesh_eV": 1.2, "wavenumbers_cm-1": "232 470 668", "it_and_its_neighbours_Å": "O 0.00 0.00 0.92; Si 1.21 -0.82 0.15; Co 0.08 1.61 -0.07; O -3.01 2.37 0.99; O -2.94 -2.05 0.99; O 1.52 -2.29 0.98"}}, "shallow": {"energy_over_that_on_the_face_eV": {"rev-vdW-DF2": 1.49, "RPBE": 1.75, "BEEF-vdW": 1.73, "r²SCAN+rVV10": 1.68, "range": "0.26 eV, 16% of their mean size", "signs": "agree"}, "in_rev-vdW-DF2": {"depth_Å": 0.27, "height_over_the_clean_face's_outermost_atoms_Å": -0.47, "nearest_neighbours_Å": {"Si": [1.77, 1.79], "Co": [1.91, 1.97]}, "nearest_other_guest_Å": 2.3, "bader_charge_e": -1.46, "largest_move_of_a_film_atom_Å": 1.08, "strain_energy_of_the_film_without_its_guests_on_the_structures_mesh_eV": 2.77, "wavenumbers_cm-1": "423 507 667", "it_and_its_neighbours_Å": "O 0.00 0.00 -0.47; Si -1.33 0.60 0.52; Si 0.39 -1.50 0.42; Co 1.57 1.01 -0.87; Co -0.85 -0.15 -2.24; O -0.43 3.78 1.09; O -0.82 -0.75 1.54; O 3.90 -0.49 1.06"}}, "deep": {"energy_over_that_on_the_face_eV": {"rev-vdW-DF2": 2.8, "RPBE": 3.02, "BEEF-vdW": 3.07, "r²SCAN+rVV10": 3.16, "range": "0.36 eV, 12% of their mean size", "signs": "agree"}, "in_rev-vdW-DF2": {"depth_Å": 2.59, "height_over_the_clean_face's_outermost_atoms_Å": -2.87, "nearest_neighbours_Å": {"Si": [1.74, 1.75], "Co": [1.87, 1.93]}, "nearest_other_guest_Å": 4.66, "bader_charge_e": -1.49, "largest_move_of_a_film_atom_Å": 0.54, "strain_energy_of_the_film_without_its_guests_on_the_structures_mesh_eV": 2.71, "wavenumbers_cm-1": "467 582 602", "it_and_its_neighbours_Å": "O 0.00 0.00 -2.87; Si -0.41 1.69 -2.86; Si 1.24 -0.64 -1.82; Co -1.63 -0.89 -3.05; Co 0.92 0.16 -4.56; O -2.31 -3.33 1.10; O -2.25 1.06 1.07; O 2.13 1.19 1.17"}}}, "barriers": {"rates": "By transition-state theory for one atom, at kT/h over the highest in free energy of the top and the two states, with no tunnelling or count of equivalent paths. Only that atom vibrates, harmonically and as in rev-vdW-DF2, with modes under 50 cm⁻¹ raised to that. At a top it has the two modes across its own motion.", "°C": [200, 300, 400], "from the face to the shallow state": {"route": "PET-MAD's route has 1 saddle. DFT tried the tops of 2 routes.", "inward": {"barrier_eV": {"rev-vdW-DF2": 1.68, "RPBE": 1.89, "BEEF-vdW": 1.89, "r²SCAN+rVV10": 1.9, "range": "0.22 eV, 12% of their mean size"}, "rev-vdW-DF2_zero_point_change_to_the_top_eV": -0.02, "rev-vdW-DF2_prefactor_at_300_°C_per_s": "5.3e+12", "log10_rate_constant_per_s": {"rev-vdW-DF2": [-5.0, -1.9, 0.3], "RPBE": [-7.2, -3.7, -1.3], "BEEF-vdW": [-7.2, -3.7, -1.3], "r²SCAN+rVV10": [-7.4, -3.9, -1.4], "range": [2.4, 2.0, 1.7]}}, "outward": {"barrier_eV": {"rev-vdW-DF2": 0.18, "RPBE": 0.14, "BEEF-vdW": 0.15, "r²SCAN+rVV10": 0.22, "range": "0.08 eV, 46% of their mean size"}, "rev-vdW-DF2_zero_point_change_to_the_top_eV": -0.03, "rev-vdW-DF2_prefactor_at_300_°C_per_s": "8.1e+12", "log10_rate_constant_per_s": {"rev-vdW-DF2": [11.2, 11.6, 11.8], "RPBE": [11.7, 12.0, 12.1], "BEEF-vdW": [11.6, 11.8, 12.0], "r²SCAN+rVV10": [10.8, 11.2, 11.5], "range": [0.9, 0.8, 0.6]}}, "top_in_rev-vdW-DF2": {"depth_Å": 0.12, "height_over_the_clean_face's_outermost_atoms_Å": -0.42, "nearest_neighbours_Å": {"Si": [1.76, 1.77], "Co": [1.92, 2.0]}, "nearest_other_guest_Å": 2.4, "bader_charge_e": -1.47, "largest_move_of_a_film_atom_Å": 0.8, "strain_energy_of_the_film_without_its_guests_on_the_structures_mesh_eV": 2.6, "wavenumbers_cm-1": "499 622", "it_and_its_neighbours_Å": "O 0.00 0.00 -0.42; Si 0.37 -1.65 0.09; Si -1.37 0.57 0.56; Co 1.61 0.95 -0.87; Co -0.80 -0.15 -2.25; O -0.36 3.68 1.08; O -1.05 -0.67 1.64; O 3.95 -0.58 1.00"}, "minima_on_its_two_sides_in_rev-vdW-DF2": {"outer": {"is": "with a further guest on another site", "depth_Å": -0.16, "eV_against_the_top_on_the_structures_mesh": -0.4}, "inner": {"is": "shallow", "depth_Å": 0.28, "eV_against_the_top_on_the_structures_mesh": -0.19}}}, "from the shallow state to the deep state": {"route": "PET-MAD's route has 8 saddles, of which DFT tried the highest 1. DFT tried the tops of 2 routes.", "inward": {"no_single_barrier_or_rate": "On PET-MAD the route passes a minimum 1.0 eV under this state, at a depth of -1.0 Å, from which it has to climb 3.4 eV. If it is that deep, it would hold the atom, and the top's height wouldn't give the time that this way takes.", "top_over_this_state_eV": {"rev-vdW-DF2": 2.21, "RPBE": 2.09, "BEEF-vdW": 2.16, "r²SCAN+rVV10": 2.51, "range": "0.42 eV, 19% of their mean size"}}, "outward": {"no_single_barrier_or_rate": "On PET-MAD the route passes a minimum 2.3 eV under this state, at a depth of -1.0 Å, from which it has to climb 1.6 eV. If it is that deep, it would hold the atom, and the top's height wouldn't give the time that this way takes.", "top_over_this_state_eV": {"rev-vdW-DF2": 0.91, "RPBE": 0.82, "BEEF-vdW": 0.82, "r²SCAN+rVV10": 1.03, "range": "0.21 eV, 23% of their mean size"}}, "top_in_rev-vdW-DF2": {"depth_Å": 2.24, "height_over_the_clean_face's_outermost_atoms_Å": -2.48, "nearest_neighbours_Å": {"Si": [1.67, 1.9], "Co": [1.83]}, "nearest_other_guest_Å": 4.18, "bader_charge_e": -1.48, "largest_move_of_a_film_atom_Å": 0.71, "strain_energy_of_the_film_without_its_guests_on_the_structures_mesh_eV": 2.95, "wavenumbers_cm-1": "344 740", "it_and_its_neighbours_Å": "O 0.00 0.00 -2.48; Si 0.39 1.55 -2.96; Co -1.02 -1.37 -3.14; Si 1.59 -0.91 -1.99; O -1.70 -3.66 1.11; O -1.75 0.80 1.24; O 2.79 0.84 1.12"}, "minima_on_its_two_sides_in_rev-vdW-DF2": {"outer": {"is": "shallow", "depth_Å": 0.88, "eV_against_the_top_on_the_structures_mesh": -1.22}, "inner": {"is": "deep", "depth_Å": 2.59, "eV_against_the_top_on_the_structures_mesh": -0.93}}}}, "doubts": ["Some of these results are doubtful; see the notes after them."], "notes_on_the_results": {"doubts": ["The clean slab may be a magnet, as its test with spin gave no usable energy.", "The top before the shallow state is mainly a motion of other atoms than the one that goes in, so its prefactors are rough.", "The top before the deep state is 0.02 eV lower with spin in rev-vdW-DF2, with a moment of 0.7 μB. Every method's energy includes that gain, and the structure wasn't relaxed with it."]}, "run_times": ["rev-vdW-DF2 single points on a crystal at several volumes in VASP (8 atoms): 525 s on 16 vCPUs (AMD EPYC).", "RPBE single points on a crystal at several volumes in VASP (8 atoms): 93 s on 16 vCPUs (AMD EPYC).", "BEEF-vdW single points on a crystal at several volumes in VASP (8 atoms): 598 s on 16 vCPUs (AMD EPYC).", "r²SCAN+rVV10 single points on a crystal at several volumes in VASP (8 atoms): 354 s on 16 vCPUs (AMD EPYC).", "a search with the learned potential PET-MAD, 9 runs (80 to 84 atoms): 20 to 4,787 s each on 16 vCPUs (AMD EPYC, Intel Xeon).", "rev-vdW-DF2 relaxation of a slab in VASP, with the learned potential PET-MAD choosing the steps, 18 runs (80 to 84 atoms): 551 to 3,185 s each on 16 vCPUs (AMD EPYC, Intel Xeon).", "rev-vdW-DF2 single point on a slab in VASP, with Bader's charges by critic2, 10 runs (80 to 84 atoms): 793 to 1,745 s each on 16 vCPUs (AMD EPYC).", "RPBE, BEEF-vdW and r²SCAN+rVV10 single points on a slab in VASP, 6 runs (80 to 84 atoms): 2,099 to 5,965 s each on 16 vCPUs (AMD EPYC, Intel Xeon).", "rev-vdW-DF2 test for spin in VASP (80 atoms): 7,568 s on 16 vCPUs (AMD EPYC).", "rev-vdW-DF2 test for spin, force constants of a guest, and single point without it in VASP, 5 runs (84 atoms): 6,096 to 18,492 s each on 16 vCPUs (AMD EPYC, Intel Xeon).", "rev-vdW-DF2 search for a saddle in VASP, with the learned potential PET-MAD choosing the steps, 4 runs (84 atoms): 1,805 to 3,299 s each on 16 vCPUs (AMD EPYC, Intel Xeon).", "rev-vdW-DF2 relaxations from a saddle's two sides in VASP, with the learned potential PET-MAD choosing the steps, 2 runs (84 atoms): 2,896 to 4,217 s each on 16 vCPUs (AMD EPYC, Intel Xeon).", "rev-vdW-DF2 relaxation of a molecule, and its single points in four functionals, in VASP, 2 runs (2 to 3 atoms): 132 to 209 s each on 16 vCPUs (AMD EPYC)."]}